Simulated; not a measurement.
{"formula": "La4Te3S", "space_group": "Cmmm", "property": "electric field gradients and quadrupole couplings", "method": {"name": "r²SCAN+rVV10", "program": "dft", "known_error": "In our tests on 74 crystals, 83 quadrupole couplings of various elements lay typically 10% from the measured ones, and within 25% four times in five, though small ones can be far off."}, "notes": ["The gradients are for atoms at rest. Vzz is the tensor's principal value of largest size. A coupling is the size of eQVzz/h, for the isotope's tabulated quadrupole moment Q (Stone, IAEA, INDC(NDS)-0833, 2021). A site's number counts its element's sites in the structure's order.", "Spin–orbit coupling is left out, which can move the gradients at and beside Te. In our tests it moved some heavy elements' by next to nothing, and Bi's in Bi₂Se₃ by over half."], "caution": "Some of these results are doubtful; see the notes after them.", "values": {"sites": {"La1": {"Vzz_1e21_V_per_m2": -2.12, "asymmetry": 0.18, "Vzz_axis": "along b (towards a neighbouring Te)", "isotope": "139La", "quadrupole_coupling_size_MHz": 10.6, "highest_NQR_line_MHz": 2.26}, "La2": {"Vzz_1e21_V_per_m2": 1.96, "asymmetry": 0.87, "Vzz_axis": "along b (towards a neighbouring S)", "isotope": "139La", "quadrupole_coupling_size_MHz": 9.76, "highest_NQR_line_MHz": 1.92}, "Te1": {"Vzz_1e21_V_per_m2": -2.49, "asymmetry": 0.79}, "Te2": {"Vzz_1e21_V_per_m2": -1.43, "asymmetry": 0.3}, "S": {"Vzz_1e21_V_per_m2": -0.46, "asymmetry": 0.26, "isotope": "33S", "quadrupole_coupling_size_MHz": 0.771, "highest_NQR_line_MHz": 0.39}}}, "structure": {"cell": {"a": 9.01, "b": 12.663, "c": 4.441}, "sites": [["La", "4g", 0.2197, 0, 0], ["La", "4j", 0, 0.2318, 0.5], ["Te", "2c", 0.5, 0, 0.5], ["Te", "4e", 0.25, 0.25, 0], ["S", "2d", 0, 0, 0.5]], "relaxed_in": "r²SCAN+rVV10", "starting_structure": "a calculated one from the Alexandria database"}, "ground_state": {"method": "r²SCAN+rVV10", "program": "dft", "energy_above_hull_meV_per_atom": 27, "magnetic_order": "none"}, "notes_on_the_results": {"notes": ["At Te1, Te2 and S, a coarser mesh of k-points may change the gradient by up to a quarter, or by 0.04 × 10²¹ V/m² where it is small.", "Where the asymmetry is near 1, Vzz's sign and axis say little.", "The remaining notes are on the crystal's structure and ground state.", "Another structure of this formula, one from Alexandria in space group R-3m, lies 11 meV per atom below the crystal."]}, "run_times": {"this_property": ["r²SCAN+rVV10 single point with electric field gradients, 2 runs (8 atoms): 12 s (686 k-points) and 26 s (1,620 k-points) on 16 vCPUs (AMD EPYC)."]}}